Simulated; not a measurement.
{"formula": "Sc2Pd2In", "space_group": "P4/mbm", "property": "relaxed structure and formation energy", "method": {"name": "r²SCAN", "program": "dft", "known_error": "On alloys and other crystals with few anions or none in our tests, it missed measured formation enthalpies by 0.05 eV per atom and volumes by 1.5% on average. Its competing phases and elements may have used any of our builds. Put on one zero, their energies agreed within 0.13 meV per atom in nine of ten, but about one magnetic run in fifty ended in another state."}, "notes": ["A learned potential took the relaxation's first steps, and DFT finished it. No distortion of lower symmetry was looked for, except any that an order of spins or orbitals brings, so the crystal may be unstable against one.", "The hull is built from a list of measured and predicted phases of these elements, in the same method. Most of those were relaxed by a learned potential and then loosely by DFT, which in a few left the potential's cell as it was.", "In our tests the cohesive energies of 22 transition metals missed by 0.4 eV per atom on average, and a compound carries its elements' errors in proportion.", "The states at the Fermi level are averaged over about 0.1 eV.", "The formation energy is relative to hcp Sc (ferromagnetic in r²SCAN, unlike the real metal; the moments lower that metal by about 40 meV per Sc atom), fcc Pd (ferromagnetic in r²SCAN, unlike the real metal; the moments lower that metal by about 10 meV per Pd atom) and tetragonal In."], "values": {"formation_energy_eV_per_atom": -0.867, "energy_above_hull_meV_per_atom": 0, "cohesive_energy_eV_per_atom": 4.6, "band_gap_eV": 0.0, "states_at_fermi_level_per_eV_per_atom": 0.43, "unenhanced_sommerfeld_coefficient_mJ_per_K2_per_mol_of_atoms": 1.02, "density_g_per_cm3": 7.31, "volume_Å3_per_atom": 18.98, "magnetic_order": "none", "dimensions_of_bonding": 3, "is_polar": false, "nearest_neighbours_Å": {"Sc–Pd": 2.71, "Pd–In": 2.95}, "neighbours": {"Sc": "6 Pd (2 at 2.71 and 4 at 2.83 Å), 4 In at 3.26 Å and 2 Sc at 3.36 Å", "Pd": "6 Sc (2 at 2.71 and 4 at 2.83 Å), 1 Pd at 2.76 Å and 2 In at 2.95 Å", "In": "4 Pd at 2.95 Å, 8 Sc at 3.26 Å and 2 In at 3.36 Å"}, "lowest_mixture_of_other_formulas": [{"formula": "ScPdIn", "space_group": "P-62m", "share_of_atoms": 0.6, "formation_energy_eV_per_atom": -0.814, "structure_is_by_analogy": true}, {"formula": "ScPd", "space_group": "Pm-3m", "share_of_atoms": 0.4, "formation_energy_eV_per_atom": -0.908, "structure_is_from": "the Materials Project"}], "energy_above_that_mixture_meV_per_atom": -16}, "structure": {"cell": {"a": 7.518, "c": 3.359}, "sites": [["Sc", "4g", 0.17, 0.67, 0], ["Pd", "4h", 0.3704, 0.8704, 0.5], ["In", "2b", 0, 0, 0.5]], "relaxed_in": "r²SCAN", "before_relaxation": {"source": "a calculated one from the Alexandria database", "space_group": "P4/mbm", "cell": {"a": 7.577, "c": 3.368}, "sites": [["Sc", "4g", 0.1684, 0.6684, 0], ["Pd", "4h", 0.3697, 0.8697, 0.5], ["In", "2b", 0, 0, 0.5]]}}, "notes_on_the_results": {"notes": ["Another structure of this formula, one from the Materials Project in space group P4_2/mnm, is level with the crystal, and has nearly the same volume.", "The relaxed crystal is itself among the listed phases, one built by analogy with a form of Lu₂Pd₂In.", "No lower state came from starting with parallel spins."]}, "run_times": {"relaxation_and_ground_state": ["The learned potential PET-MAD, first guess at the structure, which DFT may not use (10 atoms): 11 s on 4 vCPUs (AMD EPYC).", "r²SCAN single point, 5 runs (10 atoms): from 8 s (192 k-points, light settings) to 15 s (450 k-points) on 4 vCPUs (AMD EPYC), summing to 60 s.", "r²SCAN relaxation (10 atoms, 192 k-points, 4 steps): 15 s on 4 vCPUs (AMD EPYC).", "r²SCAN single point with band energies (10 atoms, 224 k-points, bands at 138 k-points): 11 s on 16 vCPUs (AMD EPYC).", "Together these used 8.7 vCPU-minutes."]}}